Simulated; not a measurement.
{"formula": "YbPdF6", "space_group": "R-3", "property": "refractive index and optical absorption", "method": {"name": "r²SCAN by independent particles, moved to HSE06's gap, without excitons, local fields, phonons or spin–orbit coupling", "program": "dft", "known_error": "We have no test on compounds of ytterbium, and in our tests on 54 other crystals with direct gaps over 1.2 eV, it missed the refractive index measured below the gap by 3% on average."}, "notes": ["Spin–orbit coupling, which is left out, splits a partly filled f shell, and may change the gap and this spectrum markedly.", "The onsets share the error of HSE06's gap. In our one test on a magnet of a 4d or 5d metal HSE06's gap was about 2 eV wider than the measured one, and in 44 magnetic insulators of 3d metals it missed by 0.7 eV on average.", "Coordinates of k are in the reciprocal axes of the conventional cell.", "The remaining notes are on the crystal's structure and ground state.", "r²SCAN binds trivalent Yb too weakly, by about 0.6 eV for each Yb atom beyond its usual error, and divalent YbCl₂ by 0.4, in our tests against measurement. It also puts Yb's filled 4f levels too high, which narrows the gap of a compound of divalent Yb or closes it.", "Beside the open 4f shell of trivalent Ce, Eu or Yb, the gap in r²SCAN usually opens at the 4f levels, and was 4 to 8 times too narrow in our tests on five oxides.", "r²SCAN can choose the wrong magnetic order, or give one to a crystal that really has none."], "caution": "Some of these results are doubtful; see the notes after them.", "values": {"refractive_index_at_long_wavelengths": 1.78, "electronic_permittivity": 3.18, "refractive_index_at_589_nm": 1.98, "refractive_index_at_589_nm_by_polarisation": {"across c": 1.95, "along c": 2.05}, "birefringence_at_long_wavelengths": 0.273, "birefringence_at_589_nm": 0.625, "abbe_number": null, "onset_of_direct_absorption_at_1_per_μm_eV": 2.58, "onset_above_band_gap_eV": 0.15, "onset_of_direct_absorption_at_10_per_μm_eV": 2.64, "direct_absorption_at_589_nm_per_μm": 0, "efficiency_of_an_ideal_solar_cell_0.5_μm_thick_by_direct_absorption_percent": 10.2}, "structure": {"cell": {"a": 5.271, "c": 14.728}, "sites": [["Yb", "3a", 0, 0, 0], ["Pd", "3b", 0, 0, 0.5], ["F", "18f", 0.022, 0.3186, 0.5811]], "relaxed_in": "r²SCAN", "starting_structure": "a calculated one from the Alexandria database"}, "ground_state": {"method": "r²SCAN", "program": "dft", "energy_above_hull_meV_per_atom": 84, "magnetic_order": "ferrimagnetic"}, "notes_on_the_results": {"notes": ["The shift to HSE06's gap, of 2.00 eV, is probably set by d or f levels. It would then be false for the other transitions, and this spectrum far from the real one.", "Every transition is moved up by 2.00 eV, which makes the least direct gap 2.58 eV, as in HSE06. The band gap in HSE06 is 2.43 eV, and without phonons nothing is absorbed between the two.", "The transition across r²SCAN's least direct gap, at the zone-boundary point k = (0.5, 0, 0.5), is forbidden or nearly so: its Kane energy 2|p|²/m is under 0.01 eV. No transition at that point up to 3.0 eV higher has a mean Kane energy of 1 eV. But absorption is strong just above that gap, so the transition across the least direct gap doesn't describe the edge.", "Some polarisation reaches 1 per μm at 2.58 eV, and at 2.85 eV all of them do, a spread of 0.27 eV.", "Up to 10 eV, the mean ε₂, smoothed by 0.1 eV, has 6 peaks, of which the lowest in energy and the most prominent are 5.7 at 2.8 eV, 1.1 at 4.8 eV, 3.2 at 7.7 eV and 4.2 at 8.2 eV.", "The mean index rises by 0.5860 from 656 to 486 nm, for an Abbe number of 1.7, which doesn't count, since the crystal absorbs at or near those wavelengths.", "Sunlight (AM1.5G) offers 7.1 mA/cm² above the band gap of 2.43 eV, of which a film 500 nm thick on a mirror, with no reflection at its front, absorbs 5.2 by direct transitions. With only the radiative loss of a perfect absorber with that gap, a film's efficiency would be 10.2%. That is as uncertain as the absorption near the edge.", "The shift exceeds the gap that it corrects, so the strength of the absorption near the edge is uncertain. Where that absorption is strong, the index is uncertain too, even at long wavelengths. In a magnet one shift for all transitions is crude, and those within an ion's own shell, which colour many such crystals, are missing. Its magnetic order, with its orbitals, has less symmetry than the given structure, and so adds to any difference between polarisations. Domains, or warmth, would average that part out. r²SCAN misplaces the f levels of Yb, so the transitions from or to them are unreliable.", "The order of its spins splits polarisations that the given structure makes alike, so the spread of the onsets is unsure, and the birefringence may owe something to that order.", "The remaining notes are on the crystal's structure and ground state.", "A distortion to a lower symmetry strains the crystal by up to 2.3% and shifts atoms by up to 0.07 Å, which is averaged out in the structure that is given."]}, "run_times": {"this_property": ["HSE06 single point with band energies, 2 runs (8 atoms, 60 k-points, spin-polarised): 5.8 min (bands at 8 k-points) and 6.9 min (bands at 1 k-point) on 16 vCPUs (Intel Xeon).", "r²SCAN single point with independent-particle optics, 2 runs (8 atoms, 7×7×7 k-mesh, spin-polarised): 1.8 min (1 k-point for the optics, 22 empty bands) and 12 min (36 empty bands, k·p interpolation between the k-points) on 16 vCPUs (Intel Xeon).", "Together these used 7.1 vCPU-hours."]}}